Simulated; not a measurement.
{"formula": "Ta3V8Pt", "space_group": "R3m", "property": "optical response and colour of a metal", "method": {"name": "r²SCAN", "program": "dft", "known_error": "In our tests on 21 metals, its reflectance near 633 nm missed the measured one by 4 percentage points in the median, but by 19 to 28 in copper, TiN and AuAl₂, and in an earlier test by 38 in VN."}, "notes": ["The spectrum is that of independent particles, without local fields or spin–orbit coupling. The free electrons' damping isn't calculated, but taken as 0.1 eV. The transitions between bands are smeared by 0.1 eV, and their lifetimes, which would smooth peaks and dips, are left out.", "A reflectance is a flat surface's at normal incidence, and the colour is that of its mirror reflection in daylight. They and ε are means over polarisations. The film is free-standing and has that mean ε, and the sunlight is AM1.5G. The sphere is far smaller than the wavelength, and a value for a range is a mean over photon energy.", "The lowest plasmon is taken as the first energy at which ε₁ rises through zero with an ε₂ under 2, or under 5 if that zero is sharp. The strongest peak of energy loss can lie far higher. Over 8 eV ε₁ often grazes zero, so the plasmon can be many eV wide, and another zero could have counted. Its energy hasn't been tested against measurement."], "structure": {"cell": {"a": 5.009, "c": 24.186}, "sites": [["Ta", "3a", 0, 0, 0], ["Ta", "3a", 0, 0, 0.1239], ["Ta", "3a", 0, 0, 0.4982], ["V", "3a", 0, 0, 0.3116], ["V", "3a", 0, 0, 0.8124], ["V", "9b", 0.1653, 0.8347, 0.3937], ["V", "9b", 0.1666, 0.8334, 0.896], ["Pt", "3a", 0, 0, 0.6228]], "relaxed_in": "r²SCAN", "starting_structure": "a calculated one from the Alexandria database"}, "values": {"unscreened_plasma_energy_of_free_electrons_eV": 3.14, "least_unscreened_plasma_energy_over_polarisations_eV": 2.83, "polarisation_of_plasmon_and_onset": "across c", "lowest_plasmon_eV": 16.07, "interband_onset_eV": null, "reflectance_percent": {"450 nm": 57, "550 nm": 61, "633 nm": 61, "650 nm": 61}, "permittivity_at_633_nm": {"ε1": 0.03, "ε2": 33}, "interband_ε2": {"0.5 eV": 69, "0.75 eV": 55, "1 eV": 48, "1.25 eV": 52, "1.5 eV": 42, "2 eV": 33, "3 eV": 19, "5 eV": 15}, "colour_CIELAB": {"L*": 82, "a*": -1, "b*": 3, "C*": 3}, "sunlight_absorbed_by_an_opaque_piece_percent": 37, "daylight_through_a_10_nm_film_percent": 14, "width_of_hyperbolic_range_eV": 0.0, "absorption_of_a_small_sphere_in_water_um2_per_um3": {"400 to 700 nm": 11, "700 to 1350 nm": 3.2}, "mean_interband_ε2_from_800_to_2500_nm": 51}, "ground_state": {"method": "r²SCAN", "program": "dft", "energy_above_hull_meV_per_atom": 86, "magnetic_order": "none"}, "notes_on_the_results": {"notes": ["The free electrons' plasma energy is 3.14 eV (3.3 across c and 2.8 along c). The plasmon is given for light polarised across c, where the crystal conducts best. That polarisation's ε₁ first rises through zero at 0.67 eV, but with an ε₂ of 55 that is too damped to count as a plasmon. The lowest zero that is sharp, or has little loss, is the plasmon at 16.07 eV.", "For light polarised across c, the ε₂ of the transitions between bands is already over 1 at 0.3 eV, the lowest energy that is looked at, so no onset is given. A clear window, in which it stays under 1 just above the plasmon, is looked for only where the plasmon lies under 5 eV.", "At 633 nm, by axis, ε is 1.3 + 33i across c and −2.5 + 32i along c.", "The absorption of a small sphere of it in water has no strong, clear peak between 0.5 and 5 eV, but rises to 36 μm² per μm³ by 5 eV. The sphere's plasmon needs ε₁ near −3.5 and a small ε₂.", "From 1.25 eV to 2.03 eV, ε₁ is negative for one polarisation and positive for another, and that is the widest of several such stretches. But to count as hyperbolic it has to be larger in size than ε₂ in both, and no such range is 0.05 eV wide. Within that stretch it comes nearest at 1.39 eV, where ε is 5.8 + 46i across c and −5.7 + 47i along c."]}, "run_times": {"this_property": ["r²SCAN single point with independent-particle optics (12 atoms, 392 k-points, 196 bands, k·p interpolation between the k-points): 4.4 min on 4 vCPUs (Intel Xeon)."]}}